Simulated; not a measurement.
{"formula": "Cr3NiN", "space_group": "P2_1/m", "property": "altermagnetism and spin splitting", "method": {"name": "r²SCAN", "program": "dft", "known_error": "Its classing of a given order agreed with a second analysis for all 137 antiferromagnets in our tests, so it is as sure as the calculated order and structure."}, "notes": ["The remaining notes are on the crystal's structure and ground state.", "r²SCAN can give a metal moments that are too large, or that the real one lacks, and can choose the wrong order.", "r²SCAN puts the magnetic metals Cr, Fe and Co too low in energy beside many of their compounds, so this crystal's energy above the hull may be too high."], "caution": "The crystal's structure or ground state is in some doubt; see the notes after the results.", "values": {"is_altermagnet": false, "largest_spin_moment_within_a_sphere_μB": 2.43, "best_other_order_less_best_altermagnet_meV_per_magnetic_atom": -118}, "structure": {"cell": {"a": 2.753, "b": 8.025, "c": 5.213, "beta": 104.25}, "sites": [["Cr", "2e", 0.0625, 0.25, 0.0514], ["Cr", "4f", 0.3934, 0.0343, 0.7192], ["Ni", "2e", 0.7835, 0.25, 0.4922], ["N", "2a", 0, 0, 0]], "relaxed_in": "r²SCAN", "starting_structure": "a calculated one from the Alexandria database"}, "ground_state": {"method": "r²SCAN", "program": "dft", "energy_above_hull_meV_per_atom": 159, "magnetic_order": "antiferromagnetic"}, "notes_on_the_results": {"notes": ["In the calculated order, spins are opposed in all of the Cr2–Cr2 pairs at 2.56 Å and in all of the Cr1–Cr1 pairs at 2.75 Å. An element's sites are numbered as they come in the structure. The real crystal's pattern can be another.", "It isn't an altermagnet, since a translation takes one spin's atoms to the other's, which makes the two spins' bands the same at every k-point. Of the orders that were searched, the best altermagnet lies 118 meV per Cr higher. That compares the best order of each sort on the structure and k-points of the search's rougher runs, and so leaves out what each gains by relaxing.", "The remaining notes are on the crystal's structure and ground state.", "The crystal's relaxation began in space group Cmcm with 10 atoms in the primitive cell, and didn't keep that symmetry.", "Another structure of this formula, one built by analogy in space group P-4m2, lies 26 meV per atom below the crystal.", "Against the structure on which the magnetic orders were first compared, the lowest one's relaxation strains the crystal by up to 3.2% and shifts atoms by up to 0.14 Å."]}}